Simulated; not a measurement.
{"formula": "VN", "space_group": "Fm-3m", "property": "sound speeds, the Debye temperature, and rough estimates of the thermal conductivity", "method": {"name": "Christoffel's equation for sound, starting from the crystal as relaxed in MS2", "program": "VASP 6.6.1", "in_general": "The elastic constants, from strained cells in the ground state's own method, give the speeds and the Debye temperature. Cahill's model gives the conductivity of a glass, and Slack's formula a rough one for the crystal, with no scattering calculated and the anharmonicity guessed from Poisson's ratio. In our test on 51 measured crystals, with r²SCAN's elastic constants, Slack's was typically off by a factor of 2.6, either way. The ground state's own program gives the stresses. Our own scripts fit the elastic constants to them, and apply the published formulas."}, "structure": {"cell": {"a": 4.15}, "sites": [["V", "4a", 0, 0, 0], ["N", "4b", 0.5, 0.5, 0.5]], "relaxed_in": "MS2", "starting_structure": "a measured one from the Crystallography Open Database"}, "values": {"longitudinal_sound_speed_of_a_polycrystal_in_km/s": null, "shear_sound_speed_of_a_polycrystal_in_km/s": null, "Debye_mean_of_the_sound_speeds_in_km/s": null, "highest_sound_speed_in_any_direction_in_km/s": null, "lowest_sound_speed_in_any_direction_in_km/s": null, "acoustic_impedance_of_a_polycrystal_in_MRayl": null, "Debye_temperature_from_the_elastic_constants_in_K": null, "least_lattice_thermal_conductivity_at_300_K_by_Cahill's_model_in_W/(m_K)": null, "lattice_thermal_conductivity_at_300_K_by_Slack's_formula_in_W/(m_K)": null}, "notes_on_the_results": {"notes": ["Sound, from the elastic constants by VASP's MS2: not settled. A strained cell lies 2.7 meV per atom lower than it would if its stress were linear in the strain, so the stresses give no reliable elastic constants. That can happen where a strain lets an open shell's orbitals or spins settle into another state, or where the crystal is near an instability."]}, "run_times": {"this_calculation": ["The learned potential PET-OMat, finite-difference Hessian to precondition DFT's relaxation, 5 runs (4 atoms): 1 s each on 4 vCPUs (Intel Xeon), summing to 5 s.", "VASP, MS2 relaxation in a fixed cell for the elastic constants, 4 runs (4 atoms, 10,625 k-points, spin-polarised, 1 step): 8.9 to 26 min each on 32 vCPUs, summing to 59 min.", "VASP, MS2 relaxation in a fixed cell for the elastic constants (4 atoms, 10,625 k-points, spin-polarised, 1 step): 8.7 min on 16 vCPUs (AMD EPYC).", "Together these used 34 vCPU-hours."]}}